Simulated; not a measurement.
{"formula": "Mn", "space_group": "I4/mmm", "property": "plasma frequency and Fermi velocity", "method": {"name": "r²SCAN", "program": "The DFT code and BoltzTraP2 26.3.1", "known_error": "In our tests on 28 metals, its plasma frequencies missed the measured ones by 13% in the median and were mostly too high, most of all in the magnets Fe and FeSn, at 1.7 and 2.6 times the measured."}, "notes": ["BoltzTraP2 interpolated the bands from 1386 irreducible k-points. The sums over the Fermi surface are at 300 K, without spin–orbit coupling. The plasma frequency is Drude's, unscreened. All electrons are taken to have one mean free path λ, which isn't calculated. Correlations that make electrons heavier are left out.", "These are the figures of the magnetic order that is given, and can change much with that order.", "The remaining notes are on the crystal's structure and ground state.", "r²SCAN can give a metal moments that are too large, or that the real one lacks, and can choose the wrong order.", "r²SCAN's large moments on Mn made several metals' volumes over 5% too large in our tests."], "structure": {"cell": {"a": 3.092, "c": 3.122}, "sites": [["Mn", "2a", 0, 0, 0]], "relaxed_in": "r²SCAN", "starting_structure": "a calculated one from the Alexandria database"}, "values": {"plasma_frequency_eV": 5.9, "rms_fermi_velocity_1e5_m_per_s": 5.32, "resistivity_times_mean_free_path_1e-16_ohm_m2": 7.71, "lowest_plasma_frequency_eV": 5.86, "highest_plasma_frequency_eV": 5.93, "resistivity_times_mean_free_path_along_best_axis_1e-16_ohm_m2": 7.69, "resistivity_times_mean_free_path_along_worst_axis_1e-16_ohm_m2": 7.73}, "ground_state": {"method": "r²SCAN", "program": "dft", "energy_above_hull_meV_per_atom": 0, "magnetic_order": "antiferromagnetic"}, "notes_on_the_results": {"notes": ["The plasma frequency is 5.93 eV in the ab plane and 5.86 along c, with a root mean square of 5.90. On their own k-mesh, these sums have 0.70 states per eV and atom at the Fermi level.", "The resistivity times λ is 7.73 × 10⁻¹⁶ Ω m² in the ab plane and 7.69 along c, with a harmonic mean of 7.71.", "The remaining notes are on the crystal's structure and ground state.", "The crystal's structure is within 0.1 Å of space group Im-3m.", "The crystal's relaxation began in space group Imma with 8 atoms in the primitive cell, and ended within 0.03 Å of the higher symmetry of space group I4/mmm."]}, "run_times": {"this_property": ["r²SCAN single point with band energies, 4 runs (2 atoms, 6,750 k-points, spin-polarised): from 19 s (bands at 320 k-points) to 24 s (bands at 576 k-points) on 4 vCPUs (Intel Xeon), summing to 87 s.", "r²SCAN single point with band energies (2 atoms, 6,750 k-points, bands at 1,386 k-points, spin-polarised): 11 s on 16 vCPUs (Intel Xeon).", "BoltzTraP2, band interpolation and Boltzmann transport, 3 runs (2 atoms, 4 bands): from 8 s (576 irreducible k-points) to 19 s (1,386 irreducible k-points) on 4 vCPUs (AMD EPYC), summing to 37 s.", "Together these used 11 vCPU-minutes."]}}